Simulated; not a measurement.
{"subject": "Segregation of Cl to the coincidence interface of Ir(111) with two sheets of graphene", "series": ["Guests at the coincidence interface of Ir(111) with two sheets of graphene, in which the guest changes", "Cl at the interfaces of Ir (fcc), in which the other material or the faces that meet changes"], "method": "Plane-wave PAW r²SCAN+rVV10, at a cutoff of 570 eV, with no spin–orbit coupling, zero-point energy or entropy. The periodic cell has 142 sites and one guest for every 0.83 nm² of the interface, 9.8 Å from its images. Its size is fixed, and its second interface, whose atoms are held, is 14.4 Å away across the Ir. The learned potential PET-MAD proposed forms at the interface from 68 starts. r²SCAN+rVV10 relaxed 9 of those forms, mostly the likeliest to be lowest. The perfect crystal, in a cell of 108 sites, was searched likewise. The starts had the guest both on sites and in holes, and an atom that it replaces goes to the perfect crystal. A guest beside a vacancy wasn't tried, and a large one may lie lower there. Nor was it tried on the sites of the C or inside that, where it may lie lower. Relaxations ran to 0.015 eV/Å, looser than the program's default, on 6 k-points with a Gaussian smearing of 0.25 eV. Each energy is a single point on 36 k-points, at a smearing of 0.15 eV, with a search for lower electronic states, extrapolated to no smearing. In those the program solves a few k-points and interpolates to the rest, which isn't its default, and the search's trials take a coarser mesh. The other cells' meshes are about as dense. The other methods are such single points on r²SCAN+rVV10's lowest structures, scaled to their own volume of Ir: rev-vdW-DF2 (390 eV, lengths × 1.0068) and RPBE+D4 (390 eV, lengths × 0.9969). Neighbours are an element's atoms up to 1.25 times as far as its nearest. A segregation energy is a form's energy less that of the guest's lowest form in the perfect crystal, so a negative one means that the interface binds it. Whether the guest would dissolve or precipitate isn't tested.", "known_errors": "In our tests on 6 cases at interfaces, twice the area moved the lowest segregation energy by 0.04 eV on average (8% of the mean size, and at most 0.11 eV), and the change in the work of separation by 0.07 eV on average (8% of the mean size, and at most 0.18 eV). Harder searches on other potentials found a form over 0.05 eV lower, in the bulk or at the interface, in none of 20 random cases, and on the faces in 4 of 20. None of those tests had a compound wire or SiO2. ", "lab_check": "Too few measurements could be compared to pass or fail our segregation energies at interfaces. Against the only one, a loosely measured enthalpy at Al's interface with Al₂O₃, r²SCAN bound the guest too weakly, by 57% of the measured size.", "clean_interface": {"method": "r²SCAN+rVV10", "surface_cells_of_wire_and_partner": [13, 16], "angle_between_their_shortest_lattice_vectors_deg": 13.9, "wire_strain_percent": 0, "partner_principal_strains_percent": [-0.5, -0.5], "wire_thickness_A": 14.4, "partner_thickness_A": 6.8, "wire_atoms_in_a_full_layer": 13, "wire_atoms_added_at_the_interface": 0, "wires_outer_layers": [{"atoms": 13, "spacing_from_the_partners_first_layer_A": 3.46}], "pairs_across_the_interface": {"Ir-C": {"shortest_A": 3.44}}, "work_of_separation_J_m2": 0.58, "work_of_parting_one_layer_within_the_wire_J_m2": 6.01, "found_by": "learned potentials' searches over translations and the number of the wire's atoms, with the lowest forms relaxed in r²SCAN+rVV10. The orientation and termination were chosen, and the interface was kept sharp."}, "in_the_perfect_crystal": [{"form": "in place of Ir", "r²SCAN+rVV10": {"site_without_the_guest": {"neighbours": "12 Ir at a mean 2.71 Å", "Voronoi_volume_A3": 14.1}, "guest_off_that_site_A": 0.57, "guest_to_neighbours_A": {"Ir": [2.34, 2.34, 2.34, 2.82, 2.82, 2.82, 2.82, 2.83, 2.83]}, "guest_Voronoi_volume_A3": 14.5, "largest_move_of_the_host_A": 0.08, "guest_Bader_charge_e": -0.31, "guest_Hirshfeld_moment_muB": 0.0}, "rev-vdW-DF2": {"guest_Hirshfeld_moment_muB": 0.0}, "RPBE+D4": {"guest_Hirshfeld_moment_muB": 0.0}}], "at_the_interface": [{"form": "interstitial, 0.2 Å from the plane", "such_places_per_nm2": 3.63, "r²SCAN+rVV10": {"nearest_site_of_the_clean_cell_A": 2.15, "guest_to_neighbours_A": {"Ir": [2.28, 2.28, 2.29], "C": [2.64, 2.67, 2.72, 2.78, 2.83, 2.86]}, "guest_Voronoi_volume_A3": 16.6, "largest_move_of_the_host_A": 0.43, "guest_Bader_charge_e": -0.35, "guest_Hirshfeld_moment_muB": 0.0, "segregation_energy_eV": -4.52}, "rev-vdW-DF2": {"guest_Hirshfeld_moment_muB": 0.0}, "RPBE+D4": {"guest_Hirshfeld_moment_muB": 0.0}}, {"form": "interstitial, 0.2 Å from the plane", "such_places_per_nm2": 1.21, "r²SCAN+rVV10": {"nearest_site_of_the_clean_cell_A": 2.0, "guest_to_neighbours_A": {"Ir": [2.29, 2.29, 2.29], "C": [2.49, 2.74, 2.76, 2.76]}, "guest_Voronoi_volume_A3": 16.8, "largest_move_of_the_host_A": 0.48, "guest_Bader_charge_e": -0.35, "guest_Hirshfeld_moment_muB": 0.0, "segregation_energy_eV": -4.5}}, {"form": "interstitial, 0.2 Å from the plane", "such_places_per_nm2": 3.63, "r²SCAN+rVV10": {"nearest_site_of_the_clean_cell_A": 2.1, "guest_to_neighbours_A": {"Ir": [2.27, 2.29, 2.29], "C": [2.55, 2.64, 2.73, 2.91, 3.0, 3.09, 3.1]}, "guest_Voronoi_volume_A3": 16.7, "largest_move_of_the_host_A": 0.47, "guest_Bader_charge_e": -0.35, "guest_Hirshfeld_moment_muB": 0.0, "segregation_energy_eV": -4.49}}, {"form": "interstitial, 0.2 Å from the plane", "such_places_per_nm2": 3.63, "r²SCAN+rVV10": {"nearest_site_of_the_clean_cell_A": 2.1, "guest_to_neighbours_A": {"Ir": [2.28, 2.28, 2.3], "C": [2.53, 2.58, 2.84, 2.95, 2.99, 3.11]}, "guest_Voronoi_volume_A3": 16.7, "largest_move_of_the_host_A": 0.48, "guest_Bader_charge_e": -0.35, "guest_Hirshfeld_moment_muB": 0.0, "segregation_energy_eV": -4.46}}, {"form": "interstitial, 0.2 Å from the plane", "such_places_per_nm2": 1.21, "r²SCAN+rVV10": {"nearest_site_of_the_clean_cell_A": 2.17, "guest_to_neighbours_A": {"Ir": [2.28, 2.28, 2.28], "C": [2.71, 2.72, 2.72, 2.73, 2.73, 2.73]}, "guest_Voronoi_volume_A3": 16.5, "largest_move_of_the_host_A": 0.39, "guest_Bader_charge_e": -0.33, "guest_Hirshfeld_moment_muB": 0.0, "segregation_energy_eV": -4.25}}, {"form": "interstitial, 0.2 Å from the plane", "such_places_per_nm2": 3.63, "r²SCAN+rVV10": {"nearest_site_of_the_clean_cell_A": 2.13, "guest_to_neighbours_A": {"Ir": [2.26, 2.28, 2.3], "C": [2.57, 2.63, 2.72, 2.83, 2.92, 2.98, 3.2]}, "guest_Voronoi_volume_A3": 16.6, "largest_move_of_the_host_A": 0.45, "guest_Bader_charge_e": -0.33, "guest_Hirshfeld_moment_muB": 0.0, "segregation_energy_eV": -4.23}}], "lowest_form": {"segregation_energy_eV": {"r²SCAN+rVV10": -4.52, "rev-vdW-DF2": -4.19, "RPBE+D4": -4.47}, "agreement": "The methods agree on the sign. In r²SCAN+rVV10, rev-vdW-DF2 and RPBE+D4 the interface binds the guest. They span 0.33 eV, or 7% of the largest."}, "cohesion": {"method": "The cell is parted between its two materials by 13 Å of vacuum, with a dipole correction, and relaxed. The change in the work of separation is the guest's energy on the faces less that in its lowest form at the interface (Rice and Wang's measure), so a positive one strengthens it and a negative one embrittles it. This is ideal brittle parting, with no plasticity, and it matters only as far as the guest gathers there. r²SCAN+rVV10 relaxed 7 of the potential's forms on the faces. The two materials stay joined at the cell's second interface.", "lab_check": "This sort missed its lab check, of the sign of a guest's effect on adhesion. With the guest in the lowest form that counted on either face, r²SCAN (in some cases r²SCAN+rVV10) had the right sign in 12 of 13 cases where it lowers a measured adhesion, and in 6 of 11 where it raises one (3 of 11 before we found values on oxides' faces unsound, and stopped counting them). With the guest kept on the wire's face those were 9 of 13 and 9 of 11. Most of the measurements are loose, and a bare face can be far more reactive than a real one.", "with_the_guest_on_the_face_of_the_wire": {"form": "added, 1.9 Å beyond the outermost plane of the face of Ir", "r²SCAN+rVV10": {"guest_to_neighbours_A": {"Ir": [2.48, 2.48, 2.49]}, "largest_move_of_the_host_A": 0.16, "guest_Bader_charge_e": -0.36, "guest_Hirshfeld_moment_muB": 0.0, "change_in_work_function_eV": -0.24, "segregation_energy_eV": -6.38}, "rev-vdW-DF2": {"guest_Hirshfeld_moment_muB": 0.0}, "RPBE+D4": {"guest_Hirshfeld_moment_muB": 0.0}, "change_in_work_of_separation_eV_per_guest": {"r²SCAN+rVV10": -1.85, "rev-vdW-DF2": -1.61, "RPBE+D4": -1.87}, "at_this_coverage": {"r²SCAN+rVV10": {"J_m2": -0.36, "percent_of_the_clean_work": -61.8}}, "agreement": "The methods agree on the sign. In r²SCAN+rVV10, rev-vdW-DF2 and RPBE+D4 it lowers the work of separation of the interface. They span 0.26 eV, or 14% of the largest."}, "with_the_guest_on_the_face_of_the_other_material": {"form": "added, 2.9 Å beyond the outermost plane of the face of C", "r²SCAN+rVV10": {"guest_to_neighbours_A": {"C": [2.88, 3.19, 3.22, 3.22]}, "largest_move_of_the_host_A": 0.17, "guest_Bader_charge_e": -0.44, "guest_Hirshfeld_moment_muB": 0.48, "change_in_work_function_eV": 2.17, "segregation_energy_eV": -3.88}, "rev-vdW-DF2": {"guest_Hirshfeld_moment_muB": 0.47}, "RPBE+D4": {"guest_Hirshfeld_moment_muB": 0.46}, "change_in_work_of_separation_eV_per_guest": {"r²SCAN+rVV10": 0.64, "rev-vdW-DF2": 0.65, "RPBE+D4": 0.49}, "at_this_coverage": {"r²SCAN+rVV10": {"J_m2": 0.12, "percent_of_the_clean_work": 21.4}}, "agreement": "The methods agree on the sign. In r²SCAN+rVV10, rev-vdW-DF2 and RPBE+D4 it raises the work of this parting, which isn't the easiest. They span 0.16 eV, or 25% of the largest."}}, "structure": {"about": "The lowest form at the interface, relaxed in r²SCAN+rVV10, in Å, from the guest outwards. The interface is normal to z.", "cell": [[9.488, 2.348, 0.0], [-6.777, 7.043, 0.0], [0.0, 0.0, 21.22]], "atoms": "Cl 0.00 0.00 0.00; Ir 1.45 0.82 -1.55; Ir -1.46 0.80 -1.55; Ir 0.01 -1.70 -1.54; C 0.35 -1.08 2.39; C -1.01 -0.69 2.37; C 1.37 -0.10 2.35; C -1.35 0.69 2.33; C 1.03 1.28 2.31; C -0.33 1.67 2.29; C 0.69 -2.44 2.23; C -2.02 -1.66 2.20; Ir -0.01 3.15 -1.54; C 2.72 -0.49 2.17; Ir 2.75 -1.61 -1.53; Ir -2.75 -1.62 -1.54; C -2.70 1.08 2.17; C 2.04 2.25 2.16; C -0.67 3.03 2.14; Ir 0.00 1.54 -3.72; Ir 1.36 -0.81 -3.72; Ir -1.35 -0.81 -3.72; C -0.33 -3.42 2.14; C -1.69 -3.03 2.13; C 2.04 -2.83 2.13; C 3.06 -1.85 2.11; C -3.38 -1.27 2.11; C -3.72 0.10 2.11; C 3.74 0.49 2.09; C 3.40 1.86 2.10; Ir -2.73 3.11 -1.53; Ir 2.72 3.12 -1.54; Ir 4.08 0.76 -1.53; Ir -4.09 0.76 -1.54; C -3.04 2.45 2.09; Ir -1.36 -3.95 -1.53; Ir 1.36 -3.96 -1.54; C -2.02 3.43 2.08; C 1.70 3.62 2.10; C 0.35 4.01 2.09; Ir -2.71 1.54 -3.70; Ir 2.71 1.54 -3.70; Ir 0.00 -3.15 -3.70; C 0.00 0.35 5.31; C 4.41 -2.25 2.04; C -1.01 -0.62 5.31; C 1.36 -0.04 5.29; C 5.09 0.10 2.05; C -5.07 0.49 2.07; Ir -1.36 3.88 -3.70; Ir 1.35 3.88 -3.70; Ir 4.07 -0.81 -3.70; Ir -4.06 -0.81 -3.70; Ir -2.71 -3.16 -3.70; Ir 2.71 -3.16 -3.70; C -0.34 1.72 5.31; C -4.40 2.84 2.07; C -0.68 -1.99 5.31; C 1.70 -1.41 5.28; C -2.37 -0.23 5.31; Ir 5.42 -1.59 -1.52; C 0.68 -2.38 5.31; C 2.37 0.94 5.28; Ir 0.00 -0.03 -5.90; C 5.43 -1.27 2.03; C -1.69 2.12 5.31; C 0.68 2.70 5.31; C -2.71 1.14 5.31; C -5.41 1.86 2.07; C 2.04 2.31 5.31; C -1.69 -2.97 5.31; C 3.05 -1.80 5.27; C -3.39 -1.21 5.29; Ir 1.36 2.32 -5.89; C 3.73 0.55 5.27; Ir -1.36 2.32 -5.89; Ir -2.71 -0.03 -5.89; Ir 2.72 -0.03 -5.89; Ir 1.35 -2.38 -5.89; Ir -1.36 -2.38 -5.89; C 1.02 -3.75 5.31; C -3.05 -2.58 5.28; C -2.03 3.49 5.29; C 0.34 4.07 5.31; C 4.07 -0.82 5.26; Ir -5.42 1.54 -3.72; C -4.06 1.53 5.31; C -1.35 -4.34 5.31; C 3.39 -3.17 5.28; C -4.74 -0.82 5.28; C 6.79 -1.66 2.06; C -5.08 0.55 5.31; C -6.77 2.25 2.08; C -4.40 2.90 5.31; Ir 4.07 -2.38 -5.89; Ir -4.08 2.33 -5.91; C 5.42 -1.21 5.27; Ir 5.42 -0.03 -5.89; Ir -5.40 -0.02 -5.92; C 5.76 -2.58 5.28; Ir 1.35 0.75 -8.11; Ir -1.35 0.75 -8.11; Ir 0.00 -1.59 -8.11; C -6.44 0.94 5.31; Ir 0.00 3.10 -8.11; Ir -2.71 -1.59 -8.11; Ir 2.71 -1.59 -8.11; Ir 0.00 -0.03 8.76; C -6.78 2.31 5.33; Ir -2.71 3.10 -8.11; Ir 2.71 3.10 -8.12; Ir 4.07 0.75 -8.11; Ir -4.06 0.75 -8.12; Ir -1.36 -3.94 -8.11; Ir 1.36 -3.94 -8.12; Ir -1.36 2.31 8.76; Ir 1.36 2.31 8.76; Ir -2.71 -0.04 8.76; Ir 2.71 -0.03 8.76; Ir 1.36 -2.38 8.76; Ir -1.35 -2.39 8.76; Ir -6.78 2.30 -5.91; Ir 6.78 -2.38 -5.89; Ir 5.42 -1.60 -8.11; Ir -4.07 2.31 8.76; Ir 4.07 -2.38 8.76; Ir -5.42 -0.04 8.76; Ir 5.42 -0.04 8.76; Ir 0.00 1.53 -10.30; Ir 1.36 -0.81 -10.30; Ir -1.36 -0.82 -10.30; Ir 2.71 1.53 -10.30; Ir -2.71 1.53 -10.30; Ir 0.00 -3.16 -10.30; Ir -1.35 3.88 -10.30; Ir 1.36 3.88 -10.30; Ir 4.07 -0.81 -10.30; Ir -4.06 -0.82 -10.30; Ir -2.71 -3.16 -10.30; Ir 2.71 -3.16 -10.30; Ir -6.78 2.31 8.76; Ir 6.78 -2.39 8.76; Ir -5.42 1.53 -10.31"}, "run_times": ["r²SCAN+rVV10 stresses of the perfect crystal, for its lattice, in the DFT code (1 atoms): 8 s on 16 vCPUs (AMD EPYC).", "relaxations with the learned potential PET-MAD, which propose the guest's sites, 3 runs (108 to 142 atoms): 70 to 244 s each on 16 vCPUs (AMD EPYC, Intel Xeon).", "r²SCAN+rVV10 relaxation, 18 runs (108 to 143 atoms): 337 to 3,147 s each on 8 vCPUs (AMD EPYC, Intel Xeon).", "r²SCAN+rVV10 single point, with a search for lower electronic states, in the DFT code, 12 runs (108 to 143 atoms): 497 to 3,368 s each on 16 vCPUs (AMD EPYC, AMD EPYC 9755, Intel Xeon).", "rev-vdW-DF2 stresses of the perfect crystal, for its lattice, in the DFT code (1 atoms): 9 s on 16 vCPUs (AMD EPYC).", "rev-vdW-DF2 single point, with a search for lower electronic states, in the DFT code, 2 runs (108 to 143 atoms): 126 to 262 s each on 16 vCPUs (Intel Xeon).", "rev-vdW-DF2 single point, with a search for lower electronic states, in the DFT code, 3 runs (108 to 142 atoms): 17 to 24 s each on one H200.", "RPBE+D4 stresses of the perfect crystal, for its lattice, in the DFT code (1 atoms): 8 s on 16 vCPUs (AMD EPYC).", "RPBE+D4 single point, with a search for lower electronic states, in the DFT code, 2 runs (108 to 143 atoms): 229 to 430 s each on 16 vCPUs (Intel Xeon).", "RPBE+D4 single point, with a search for lower electronic states, in the DFT code, 3 runs (108 to 142 atoms): 20 to 22 s each on one H200.", "r²SCAN+rVV10 relaxation (142 atoms): 42 s on one H200.", "r²SCAN+rVV10 relaxation, 8 runs (142 to 143 atoms): 524 to 1,954 s each on 16 vCPUs (AMD EPYC, Intel Xeon, Intel Xeon 6975P-C).", "r²SCAN+rVV10 single point, with a search for lower electronic states, in the DFT code (142 atoms): 64 s on one H200.", "rev-vdW-DF2 single point, with a search for lower electronic states, in the DFT code, 2 runs (143 atoms): 27 to 29 s each on one H100.", "RPBE+D4 single point, with a search for lower electronic states, in the DFT code, 2 runs (143 atoms): 24 to 37 s each on one H100."]}